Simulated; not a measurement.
{"material": "amorphous Al₉₂Zr₈ oxide", "family": "amorphous high-κ oxides", "design": {"base": "Al", "second": "Zr", "second_percent": 8, "third": null, "third_percent": 0, "fourth": null, "fourth_percent": 0, "nitrogen": 0}, "nominal_atomic_percent": {"Al": 36.22, "O": 60.63, "Zr": 3.15}, "method": "One cell of this glass, which learned potentials quenched from the melt and DFT then relaxed. One cell's values scatter about the glass's. Springs kept the hot anions from pairing. So fast a quench leaves more disorder than a real glass has, and the composition may really crystallise or unmix. VASP then calculated the cells in r²SCAN+rVV10 at one k-point, without spin. A cell counts as relaxed if no force is over 0.15 eV/Å. A learned potential proposes how the ions follow a strain or a field, and directions in which it slides are pinned. That can leave one cell's modulus a fifth too high. The moduli are Voigt's averages, an upper bound. Neighbours are counted within 1.32 times the cation's usual distance to its three nearest anions, and their means are over the cations. The mean bond length averages each kind of bond's median. The formation energy is from the elements' crystals and molecules, whose runs had their own cutoff and k-meshes, with no correction. The electrons' responses are plain r²SCAN's. The spectrum is of independent electrons on a finer mesh, with the empty bands raised by HSE06's shift. Tauc's line is fitted where α is 30,000 to 200,000 per cm, and no gap is given where it ends well below the cells' lowest transitions. The index is at 633 nm, from ε∞ in a finite field, with that spectrum's dispersion.", "check_against_measurements": {"summary": "Against measurements on dense films and bulk glasses of oxides and oxynitrides, this method's mean error, and its root-mean-square error in a change, were: density 1% low and 5% (45 cases); Young's modulus 18% low and 21% (29 cases); index 1% high and 3% (34 cases); dielectric constant κ 3% low and 37% (76 cases); Tauc gap 13% low and 23% (31 cases, and 1 with no value). Over amorphous materials of all sorts, they were 1% high and 2% for 50 bond lengths, and 1% high and 13% for 53 coordination numbers. No formation energy or thermal conductivity was compared.", "properties": {"density": {"bar": "met", "least_change_taken_as_resolved": "12%"}, "Young's modulus": {"bar": "missed, with an error in a change of 21% (23% among films), against a bar of 11% and 64% for predicting no change", "least_change_taken_as_resolved": "26%"}, "refractive index": {"bar": "missed, with an error in a change of 4.1% among films, against a bar of 3.5% and 19% for predicting no change", "least_change_taken_as_resolved": "7%"}, "dielectric constant κ": {"bar": "missed, with an error in a change of 37% (45% among films), against a bar of 15% and 90% for predicting no change", "least_change_taken_as_resolved": "57%"}, "Tauc gap": {"bar": "missed, with an error in a change of 23%, against a bar of 9% and 39% for predicting no change", "least_change_taken_as_resolved": "26%"}, "mean bond length": {"bar": "missed, with an error in a change of 2.7% among films, against a bar of 2% and 22% for predicting no change", "least_change_taken_as_resolved": "4%"}, "mean coordination number": {"bar": "missed, with an error in a change of 13% (15% among films), against a bar of 10% and 69% for predicting no change", "least_change_taken_as_resolved": "17%"}}}, "atoms_in_the_cell": {"Al": 36, "O": 60, "Zr": 3}, "density_g_per_cm3": 3.354, "youngs_modulus_gpa": 133.531, "mean_coordination": 4.718, "mean_bond_length_angstrom": 1.85, "formation_energy_ev_per_atom": -3.274, "static_dielectric_constant": 9.768, "refractive_index": 1.711, "tauc_gap_ev": 5.472, "bulk_modulus_gpa": 93.041, "shear_modulus_gpa": 52.955, "electronic_dielectric_constant": 2.878, "hse06_gap_between_levels_at_gamma_ev": 5.316, "failures": [], "structure_from_the_learned_potential": {"cubic_cell_side_angstrom": 10.305, "positions_angstrom": {"Al": [[10.265, 9.619, 7.863], [7.124, 2.631, 8.286], [5.95, 8.685, 0.38], [4.175, 9.212, 2.728], [8.376, 4.304, 6.17], [8.972, 5.552, 8.86], [4.975, 7.697, 5.182], [9.484, 1.018, 9.737], [8.231, 8.304, 9.301], [0.649, 8.124, 10.119], [7.496, 10.304, 7.354], [7.831, 3.73, 0.39], [0.68, 4.019, 7.181], [2.241, 5.054, 9.672], [8.88, 3.373, 3.19], [4.081, 5.054, 6.928], [7.256, 8.242, 2.745], [5.955, 4.017, 2.202], [2.24, 6.164, 5.121], [1.635, 7.614, 2.566], [3.363, 8.006, 0.022], [4.428, 2.794, 0.003], [2.167, 1.402, 8.259], [2.698, 2.999, 5.454], [4.065, 1.92, 3.281], [7.222, 5.866, 4.168], [6.567, 6.707, 7.283], [0.191, 3.788, 0.635], [1.764, 4.34, 2.779], [8.985, 6.757, 1.256], [2.153, 7.302, 7.683], [5.564, 2.171, 5.917], [2.479, 0.475, 0.778], [7.453, 0.755, 4.106], [9.76, 1.369, 5.563], [5.336, 5.585, 9.746]], "O": [[0.583, 0.859, 8.7], [8.201, 9.727, 3.148], [9.713, 2.943, 6.335], [1.95, 2.673, 7.105], [7.967, 4.036, 8.922], [4.008, 6.208, 5.538], [8.461, 4.484, 4.411], [3.59, 7.965, 8.391], [3.969, 8.967, 4.478], [2.036, 6.764, 10.1], [7.272, 5.831, 5.989], [4.429, 9.61, 10.204], [3.236, 7.969, 1.941], [7.61, 7.979, 0.84], [9.113, 5.026, 0.667], [0.141, 3.682, 2.536], [2.525, 5.52, 7.795], [5.899, 2.416, 9.494], [1.996, 9.251, 0.13], [6.352, 7.557, 4.146], [8.633, 8.966, 7.606], [6.334, 4.768, 0.62], [5.845, 4.957, 3.577], [9.269, 2.493, 0.329], [4.308, 3.453, 6.206], [0.909, 1.129, 4.348], [3.001, 0.121, 7.346], [5.006, 7.157, 0.118], [7.516, 6.703, 8.713], [9.477, 9.544, 9.954], [8.093, 0.532, 5.744], [3.934, 4.431, 9.789], [1.275, 9.021, 3.616], [5.862, 1.608, 4.178], [8.253, 6.71, 2.88], [3.46, 0.499, 2.32], [5.823, 0.748, 7.05], [2.9, 3.307, 3.641], [5.363, 5.585, 7.963], [0.384, 10.277, 6.308], [9.615, 5.247, 7.218], [4.719, 2.792, 1.789], [8.936, 1.717, 3.797], [6.648, 9.283, 9.091], [0.706, 4.175, 9.14], [0.873, 8.251, 8.31], [1.822, 6.059, 3.398], [3.449, 1.349, 4.995], [9.573, 7.024, 9.753], [6.971, 3.101, 6.581], [8.197, 1.224, 8.468], [1.866, 4.346, 1.02], [1.662, 4.556, 5.594], [1.912, 7.686, 5.953], [3.031, 1.702, 9.847], [7.527, 3.189, 2.085], [5.807, 9.157, 2.117], [5.696, 8.184, 6.748], [0.834, 0.915, 1.361], [0.179, 7.76, 1.607]], "Zr": [[4.713, 9.577, 8.148], [2.181, 9.984, 5.308], [10.27, 0.115, 2.878]]}}, "structure_relaxed_by_dft": {"cubic_cell_side_angstrom": 10.297, "positions_angstrom": {"Al": [[10.247, 9.597, 7.834], [7.098, 2.61, 8.261], [5.939, 8.67, 0.397], [4.178, 9.206, 2.739], [8.361, 4.292, 6.18], [8.944, 5.539, 8.87], [4.982, 7.7, 5.188], [9.458, 1.01, 9.704], [8.216, 8.296, 9.31], [0.642, 8.116, 10.113], [7.481, 10.275, 7.316], [7.819, 3.707, 0.379], [0.672, 4.009, 7.177], [2.246, 5.044, 9.663], [8.874, 3.378, 3.194], [4.071, 5.058, 6.922], [7.27, 8.237, 2.749], [5.95, 4.027, 2.202], [2.238, 6.164, 5.115], [1.628, 7.62, 2.57], [3.35, 7.995, 0.04], [4.42, 2.788, 0.001], [2.154, 1.399, 8.249], [2.688, 2.998, 5.441], [4.069, 1.927, 3.27], [7.227, 5.871, 4.18], [6.561, 6.706, 7.291], [0.201, 3.758, 0.623], [1.761, 4.346, 2.77], [8.98, 6.736, 1.251], [2.152, 7.305, 7.672], [5.526, 2.158, 5.894], [2.502, 0.47, 0.777], [7.459, 0.756, 4.084], [9.76, 1.365, 5.555], [5.339, 5.583, 9.737]], "O": [[0.572, 0.842, 8.678], [8.214, 9.732, 3.117], [9.692, 2.936, 6.339], [1.934, 2.652, 7.078], [7.946, 4.014, 8.9], [4.011, 6.216, 5.536], [8.455, 4.483, 4.421], [3.575, 7.977, 8.403], [3.977, 8.968, 4.486], [2.03, 6.754, 10.099], [7.271, 5.83, 6.001], [4.412, 9.607, 10.225], [3.237, 7.963, 1.953], [7.603, 7.961, 0.844], [9.109, 5.01, 0.622], [0.13, 3.701, 2.525], [2.527, 5.531, 7.795], [5.893, 2.4, 9.489], [1.979, 9.24, 0.158], [6.378, 7.57, 4.171], [8.613, 8.94, 7.603], [6.336, 4.763, 0.616], [5.847, 4.973, 3.575], [9.249, 2.472, 0.322], [4.294, 3.461, 6.206], [0.941, 1.166, 4.362], [2.989, 0.118, 7.338], [4.994, 7.149, 0.12], [7.484, 6.686, 8.739], [9.46, 9.536, 9.958], [8.092, 0.515, 5.719], [3.937, 4.424, 9.775], [1.289, 9.047, 3.597], [5.874, 1.612, 4.156], [8.248, 6.688, 2.875], [3.472, 0.499, 2.324], [5.812, 0.742, 7.036], [2.891, 3.306, 3.629], [5.351, 5.589, 7.957], [0.372, 10.252, 6.284], [9.6, 5.237, 7.232], [4.715, 2.803, 1.782], [8.948, 1.723, 3.797], [6.633, 9.271, 9.103], [0.736, 4.13, 9.124], [0.876, 8.25, 8.307], [1.815, 6.061, 3.396], [3.493, 1.366, 4.996], [9.556, 7.023, 9.738], [6.946, 3.09, 6.56], [8.179, 1.207, 8.434], [1.871, 4.337, 1.015], [1.66, 4.559, 5.598], [1.918, 7.69, 5.943], [3.032, 1.695, 9.826], [7.523, 3.195, 2.086], [5.808, 9.137, 2.13], [5.699, 8.188, 6.761], [0.88, 0.968, 1.372], [0.176, 7.728, 1.604]], "Zr": [[4.704, 9.579, 8.165], [2.195, 9.997, 5.308], [10.281, 0.154, 2.868]]}}, "run_times": ["melt and quench on the learned potential PET-MAD-S 1.6 (with VASP's single points, to correct its pressure), 6 runs (99 to 102 atoms): 5,235 to 7,033 s each on 4 vCPUs (AMD EPYC).", "r²SCAN+rVV10 relaxation in VASP, 6 runs (99 to 102 atoms): 268 to 722 s each on 16 vCPUs (AMD EPYC, Intel Xeon).", "r²SCAN response to a field in VASP, 4 runs (99 atoms): 411 to 848 s each on 16 vCPUs (Intel Xeon).", "r²SCAN+rVV10 force constants in VASP, 4 runs (99 atoms): 467 to 609 s each on 16 vCPUs (AMD EPYC).", "r²SCAN+rVV10 elastic constants in VASP, 6 runs (99 to 102 atoms): 472 to 751 s each on 16 vCPUs (AMD EPYC, Intel Xeon).", "HSE06 levels in VASP, 4 runs (99 atoms): 95 to 167 s each on 16 vCPUs (AMD EPYC, Intel Xeon).", "r²SCAN optical spectrum in VASP, 4 runs (99 atoms): 291 to 743 s each on 16 vCPUs (AMD EPYC)."]}